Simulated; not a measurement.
{"material": "amorphous Fe₆₇Co₁₇P₁₁W₅", "nominal_atomic_percent": {"Co": 17.0, "Fe": 67.0, "P": 11.0, "W": 5.0}, "how_its_cells_were_made": "The learned potential PET-OMat-S 1.0 cooled 4 melts of about 100 atoms (starting temperature 1700 K) at 18 to 19 K/ps, with its pressure corrected to DFT's, to 45% of their starting temperature, and then to 300 K in a few ps. VASP, in r²SCAN at one k-point, with collinear spin from a ferromagnetic start, then relaxed each glass's atoms and volume at 0 K. So fast a quench leaves more disorder than a real glass has, and the composition may really crystallise or unmix.", "cell": "Number 1 of 4. One cell's values scatter about the glass's.", "atoms_in_the_cell": {"Co": 17, "Fe": 67, "P": 11, "W": 5}, "structure": {"method": "A learned potential's quench, relaxed in r²SCAN by VASP.", "cubic_cell_side_angstrom": 10.623, "positions_angstrom": {"Co": [[6.67, 1.37, 7.25], [10.08, 6.84, 2.84], [3.89, 3.25, 3.52], [8.17, 1.35, 2.49], [2.5, 7.92, 7.99], [0.17, 4.21, 2.63], [9.75, 0.95, 9.51], [1.21, 0.32, 3.29], [6.37, 0.71, 0.76], [6.07, 7.61, 2.54], [4.77, 9.5, 1.79], [7.79, 6.68, 9.88], [3.59, 7.03, 1.06], [10.38, 2.5, 6.19], [1.57, 1.56, 10.03], [5.87, 4.58, 5.04], [1.27, 6.28, 4.52]], "Fe": [[2.53, 10.05, 9.07], [9.06, 5.61, 1.04], [9.53, 5.12, 9.3], [4.66, 0.59, 5.83], [3.13, 1.28, 2.06], [6.76, 9.02, 0.03], [3.9, 4.09, 8.44], [9.45, 10.07, 3.34], [6.07, 5.07, 9.22], [8.18, 9.25, 8.62], [0.08, 10.59, 5.52], [10.38, 4.93, 6.94], [7.68, 0.56, 4.83], [9.83, 7.83, 10.23], [5.8, 2.51, 9.59], [0.64, 7.71, 6.43], [1.45, 8.73, 3.95], [8.83, 10.26, 0.69], [10.42, 2.93, 8.49], [1.65, 4.4, 9.41], [0.92, 5.8, 0.6], [5.87, 3.55, 7.25], [3.8, 6.43, 9.26], [7.82, 8.33, 4.24], [3.65, 5.46, 4.75], [5.55, 10.39, 8.75], [5.48, 1.01, 3.19], [7.56, 5.42, 7.35], [5.17, 5.34, 2.69], [9.98, 2.02, 3.93], [8.11, 2.37, 0.28], [3.39, 10.17, 3.84], [0.16, 9.32, 8.17], [9.0, 0.85, 7.22], [6.75, 3.18, 3.22], [3.17, 7.65, 5.6], [1.85, 3.11, 7.35], [0.06, 8.91, 1.62], [3.72, 7.62, 3.33], [1.71, 8.0, 10.31], [9.04, 9.14, 6.29], [7.63, 5.63, 3.28], [4.18, 0.5, 0.01], [8.07, 3.16, 8.46], [8.25, 7.84, 1.66], [2.08, 1.61, 5.33], [6.63, 9.68, 6.51], [0.99, 0.91, 7.7], [2.59, 5.17, 2.58], [5.51, 9.38, 4.34], [2.09, 3.36, 1.11], [4.83, 5.83, 7.05], [6.06, 7.61, 8.52], [7.09, 9.86, 2.49], [8.92, 6.35, 5.4], [5.06, 2.77, 1.42], [9.32, 7.15, 7.9], [3.83, 3.38, 5.99], [1.57, 3.96, 4.94], [4.28, 8.69, 10.05], [0.03, 1.29, 1.45], [10.34, 3.43, 0.23], [5.77, 6.74, 0.42], [2.46, 9.59, 1.39], [4.15, 4.72, 0.35], [6.85, 4.46, 0.87], [4.48, 8.89, 7.24]], "P": [[0.55, 10.12, 10.37], [8.76, 3.53, 2.12], [7.45, 7.6, 6.68], [1.66, 7.32, 2.14], [5.95, 2.29, 5.18], [3.51, 2.66, 10.12], [1.59, 2.56, 3.14], [0.79, 6.55, 8.72], [10.08, 8.2, 4.59], [9.96, 4.49, 4.64], [7.53, 0.76, 9.35]], "W": [[5.79, 7.02, 5.05], [2.37, 9.9, 6.34], [2.3, 5.56, 6.97], [3.69, 1.42, 7.94], [8.09, 3.42, 5.75]]}}, "density": {"method": "The volume that VASP's r²SCAN gave after the learned potential's quench.", "known_error": "Against 31 measured amorphous metals it was 3% high on average, and its root-mean-square error in a change was 9%.", "g_per_cm3": 8.31}}